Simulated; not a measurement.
{"formula": "Rb2MgSnS4", "space_group": "I-4", "property": "refractive index and optical absorption", "method": {"name": "r²SCAN+rVV10 by independent particles, moved to HSE06's gap, without excitons, local fields, phonons or spin–orbit coupling", "program": "dft", "known_error": "In our tests on 54 crystals with direct gaps over 1.2 eV, it missed the refractive index measured below the gap by 3% on average, while Abbe numbers were about a quarter too high, and absorption near the edge was often only half the measured."}, "notes": ["The onsets share the error of HSE06's gap. In our tests on 150 semiconductors to which it gave 1 to 4 eV, HSE06 missed the measured gap by 0.3 eV on average, and was up to about 1 eV too narrow in ionic ones.", "The remaining notes are on the crystal's structure and ground state.", "The gap in r²SCAN+rVV10 is typically 20 to 30% too narrow, by our tests."], "structure": {"cell": {"a": 7.365, "c": 8.517}, "sites": [["Rb", "2a", 0, 0, 0], ["Rb", "2c", 0, 0.5, 0.25], ["Mg", "2b", 0, 0, 0.5], ["Sn", "2d", 0, 0.5, 0.75], ["S", "8g", 0.1553, 0.2634, 0.6099]], "relaxed_in": "r²SCAN+rVV10", "starting_structure": "a calculated one from the Alexandria database"}, "values": {"refractive_index_at_long_wavelengths": 2.02, "electronic_permittivity": 4.1, "refractive_index_at_589_nm": 2.11, "refractive_index_at_589_nm_by_polarisation": {"across c": 2.15, "along c": 2.04}, "birefringence_at_long_wavelengths": 0.1, "birefringence_at_589_nm": 0.11, "abbe_number": 16, "onset_of_direct_absorption_at_1_per_μm_eV": 3.65, "onset_above_band_gap_eV": 0.07, "onset_of_direct_absorption_at_10_per_μm_eV": 4.12, "direct_absorption_at_589_nm_per_μm": 0, "efficiency_of_an_ideal_solar_cell_0.5_μm_thick_by_direct_absorption_percent": 0.7}, "ground_state": {"method": "r²SCAN+rVV10", "program": "dft", "energy_above_hull_meV_per_atom": 24, "magnetic_order": "none"}, "notes_on_the_results": {"notes": ["Every transition is moved up by 0.58 eV, which makes the least direct gap 3.58 eV, as in HSE06. That is also its band gap.", "The transition across r²SCAN+rVV10's least direct gap, at Γ, is allowed: its Kane energy 2|p|²/m is 1.91 eV, as a mean over polarisations (0.00 across c and 5.7 along c).", "Some polarisation reaches 1 per μm at 3.59 eV, and at 3.86 eV all of them do, a spread of 0.27 eV. By axis, it is first reached at 3.86 eV across c and 3.59 eV along c.", "Up to 11 eV, the mean ε₂, smoothed by 0.1 eV, has peaks of 5.4 at 4.4 eV, 6.0 at 5.9 eV, 7.5 at 6.5 eV and 6.2 at 8.1 eV."]}, "run_times": {"this_property": ["HSE06 single point with band energies (8 atoms, 3×3×3 k-mesh, bands at 5 k-points): 16 s on 16 vCPUs (Intel Xeon).", "r²SCAN+rVV10 single point with independent-particle optics (8 atoms, 72 k-points, 36-point k-mesh for the optics, 75 bands, k·p interpolation between the k-points): 36 s on 4 vCPUs (Intel Xeon).", "r²SCAN+rVV10 single point with independent-particle optics (8 atoms, 72 k-points, 1 k-point for the optics, 18 empty bands): 28 s on 4 vCPUs (Intel Xeon).", "Together these used 8.5 vCPU-minutes."]}}